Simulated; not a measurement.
{"formula": "InCrSnCl6", "space_group": "P312", "property": "electric field gradients and quadrupole couplings", "method": {"name": "r²SCAN+U+rVV10 (U = 1 eV on Cr)", "program": "dft", "known_error": "In our tests on 74 crystals, none a known magnet or with a U, 83 quadrupole couplings lay typically 10% from the measured ones, but small ones can be far off, and in four salts with nearly degenerate d orbitals Fe's Mössbauer splittings were mostly 1.6 to 3 times too large."}, "notes": ["The gradients are for atoms at rest. Vzz is the tensor's principal value of largest size. A coupling is the size of eQVzz/h, for the isotope's tabulated quadrupole moment Q (Stone, IAEA, INDC(NDS)-0833, 2021).", "Spin–orbit coupling is left out, which can move the gradients at and beside In and Sn. In our tests it moved some heavy elements' by next to nothing, and Bi's in Bi₂Se₃ by over half.", "The gradients are those of the magnetic state, whose order, uneven filling of the orbitals or slight distortion can give a site a gradient or an asymmetry that the structure's symmetry forbids. Where it makes a site's atoms differ, the largest is given. An NQR line leaves out the hyperfine field of that order, which would split it.", "The remaining notes are on the crystal's structure and ground state.", "In our tests on five chlorides and bromides, the gap in r²SCAN with a U was up to 1.5 eV too narrow.", "r²SCAN+U+rVV10 can choose the wrong magnetic order, or give one to a crystal that really has none."], "caution": "Some of these results are doubtful; see the notes after them.", "values": {"sites": {"In": {"Vzz_1e21_V_per_m2": -0.67, "asymmetry": 0.01, "isotope": "115In", "quadrupole_coupling_size_MHz": 12.6, "highest_NQR_line_MHz": 2.1}, "Cr": {"Vzz_1e21_V_per_m2": 0.111, "asymmetry": 0.07, "isotope": "53Cr", "quadrupole_coupling_size_MHz": 0.404, "highest_NQR_line_MHz": 0.202}, "Sn": {"Vzz_1e21_V_per_m2": 3.88, "asymmetry": 0.02}, "Cl": {"Vzz_1e21_V_per_m2": -9.92, "asymmetry": 0.99, "isotope": "35Cl", "quadrupole_coupling_size_MHz": 19.6, "highest_NQR_line_MHz": 11.3}}}, "structure": {"cell": {"a": 6.859, "c": 6.34}, "sites": [["In", "1a", 0, 0, 0], ["Cr", "1d", "1/3", "2/3", 0.5], ["Sn", "1f", "2/3", "1/3", 0.5], ["Cl", "6l", 0.0503, 0.3902, 0.2804]], "relaxed_in": "r²SCAN+U+rVV10 (U = 1 eV on Cr)", "starting_structure": "a calculated one from the Alexandria database"}, "ground_state": {"method": "r²SCAN+U+rVV10", "program": "dft", "energy_above_hull_meV_per_atom": 87, "magnetic_order": "antiferromagnetic"}, "notes_on_the_results": {"notes": ["By Löwdin's projections, Cl's p orbital along the axis of Vzz holds 1.93 electrons, and the two across it 1.75 each on average. These counts move charge from anions to cations, so they compare only between sites with like neighbours, and to about 0.03 electron. In our tests an imbalance of under 0.2 electron followed the gradient poorly.", "Where the asymmetry is near 1, Vzz's sign and axis say little."]}, "run_times": {"this_property": ["r²SCAN+U+rVV10 single point with electric field gradients (18 atoms, 96 k-points, spin-polarised): 47 s on 16 vCPUs (Intel Xeon).", "r²SCAN+U+rVV10 single point (18 atoms, 96 k-points, spin-polarised): 50 s on 16 vCPUs (Intel Xeon).", "Together these used 26 vCPU-minutes."]}}